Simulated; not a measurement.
{"formula": "C12H8Cl2FeN4", "space_group": "P2_1/c", "property": "magnetic ordering temperature, exchange couplings and magnons", "method": {"name": "r²SCAN+rVV10 fit to collinear orders' energies, with a classical Monte Carlo", "program": "The DFT code and UppASD 6.0.2", "known_error": "On insulators in our tests, it came within a quarter of the measured ordering temperature for 8 of 17, and was mostly too high."}, "notes": ["The couplings are from the energies of collinear orders, with the relaxed crystal held. 14 runs were made, in cells of up to 216 atoms. The k-meshes have 36 to 108 points.", "The magnons are from linear spin-wave theory without anisotropy.", "The Curie–Weiss temperature is much rougher than an ordering temperature, and can have the wrong sign where couplings compete.", "A coupling's neighbours are the number of such pairs that an atom of its first site has, on average.", "With the same couplings, quantum spins S would have mean-field and Curie–Weiss temperatures (S + 1)/S times as large as these classical ones.", "For Cr, Mn, Fe and Ni, r²SCAN's couplings are about 1.2 to 2.2 times too strong (judging by Alaei et al., arXiv:2504.15764). Classical spins order too low, which partly hides that in the temperature.", "The remaining notes are on the crystal's structure and ground state.", "Without a U, the gap in r²SCAN+rVV10 of a compound with moments on an open d shell can be several times too narrow.", "r²SCAN+rVV10 can choose the wrong magnetic order, or give one to a crystal that really has none."], "caution": "Some of these results are doubtful; see the notes after them.", "structure": {"cell": {"a": 3.539, "b": 13.544, "c": 13.088, "beta": 101.47}, "sites": [["Fe", "2a", 0, 0, 0], ["C", "4e", 0.0255, 0.161, 0.3641], ["C", "4e", 0.0917, 0.2225, 0.0061], ["C", "4e", 0.1283, 0.1814, 0.4709], ["C", "4e", 0.1086, 0.7391, 0.2014], ["C", "4e", 0.1289, 0.6669, 0.6611], ["C", "4e", 0.2807, 0.1085, 0.5459], ["N", "4e", 0.0291, 0.6476, 0.5583], ["N", "4e", 0.4154, 0.0525, 0.6095], ["H", "4e", 0.0504, 0.0871, 0.3348], ["H", "4e", 0.17, 0.2048, 0.0883], ["H", "4e", 0.1983, 0.7268, 0.2844], ["H", "4e", 0.2274, 0.6046, 0.7112], ["Cl", "4e", 0.3976, 0.5428, 0.3737]], "relaxed_in": "r²SCAN+rVV10", "starting_structure": "a measured one from the Crystallography Open Database"}, "values": {"neel_temperature_K": null, "mean_field_temperature_K": 44, "curie_weiss_temperature_K": -63, "model_keeps_the_order": true, "magnon_bandwidth_meV": 4.6, "fastest_magnon_speed_km_per_s": 2.1, "slowest_magnon_speed_km_per_s": 0.26, "mean_spins_with_what_they_induce_μB": {"Fe": 4.0}, "chief_couplings": [{"pair": "Fe–Fe", "distance_Å": 3.54, "neighbours": 2, "spins": "opposed", "J_meV": -6.91}, {"pair": "Fe–Fe", "distance_Å": 7.08, "neighbours": 2, "spins": "parallel", "J_meV": -1.17}, {"pair": "Fe–Fe", "distance_Å": 9.42, "neighbours": 4, "spins": "opposed", "J_meV": -0.01}]}, "ground_state": {"method": "r²SCAN+rVV10", "program": "dft", "energy_above_hull_meV_per_atom": 283, "magnetic_order": "antiferromagnetic"}, "notes_on_the_results": {"notes": ["They are fitted to E = −Σ J e·e over pairs of unit vectors, so a positive J favours parallel spins. There are 3 couplings, out to 9.4 Å, which take in those of longer bonds. The fit misses the energies by 0.02 meV per spin, where those energies span 14 meV per spin.", "All of one atom's couplings add up to: Fe +11.5 meV. In such a sum each counts as positive where it favours this order. In the model, parallel spins lie 14 meV per spin above this order, with the structure held.", "In the model this order is stable against every small turn, so no spiral, canting or other order lies lower.", "In a classical Monte Carlo (UppASD) it orders at 2.0 K, against 44 K in mean field. Its couplings of over a twentieth of the strongest join the spins only into chains. The Monte Carlo's figure then rests on what little holds the order together, and on the shape of the sample that was simulated, so it isn't given as a value. Whether and where the real crystal orders would also depend on quantum fluctuations and on the anisotropy, which is left out.", "The remaining notes are on the crystal's structure and ground state.", "Its volume ends 6% smaller than in the measured structure from which it began. The calculation leaves out thermal and zero-point expansion.", "An atom of Fe has a shortest bond of 2.14 Å, against 2.28 in the starting structure."]}, "run_times": {"this_property": ["r²SCAN+rVV10 single point, 14 runs (spin-polarised): from 1.9 min (54 atoms, 108 k-points) to 14 min (216 atoms, 36 k-points) on 16 vCPUs (Intel Xeon), summing to 71 min.", "UppASD, classical Heisenberg Monte Carlo temperature scan with the model's ground state and spin waves (4 spins and 16 couplings per cell, supercells of some thousands of spins): 36 s on 16 vCPUs (AMD EPYC).", "Together these used 19 vCPU-hours."]}}